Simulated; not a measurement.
{"formula": "Sn2P2Se6", "space_group": "P2_1/c", "property": "relaxed structure and ground state", "method": {"name": "r²SCAN", "program": "ABINIT 10.8.3", "in_general": "The crystal is relaxed with density functional theory in ABINIT, a plane-wave PAW code, using r²SCAN, a meta-GGA functional, with spin. DFT starts from a learned potential's guess (PET-MAD or PET-OMat) where that lies near the starting structure, and from the starting structure too where the guess goes far. A few collinear magnetic orders are tried wherever a moment survives, and the relaxation keeps the starting symmetry unless such an order lowers it. All this is at 0 K, for perfectly ordered crystals, without zero-point energy, spin–orbit coupling, a Hubbard U or long-range dispersion forces. ABINIT's PAW files are the JTH set, which was made with PBE."}, "notes": ["Its formula, as written here, counts as 2 formula units."], "caution": "Some of these results are doubtful; see the notes after them.", "structure": {"cell": {"a": 6.893, "b": 7.86, "c": 12.044, "beta": 124.32}, "sites": [["Sn", "4e", 0.2485, 0.1379, 0.2909], ["P", "4e", 0.1218, 0.6028, 0.0686], ["Se", "4e", 0.1021, 0.1939, 0.9398], ["Se", "4e", 0.2933, 0.6939, 0.9696], ["Se", "4e", 0.3722, 0.0091, 0.7661]], "relaxed_in": "r²SCAN", "starting_structure": "a measured one from the Crystallography Open Database", "before_relaxation": {"space_group": "P2_1/c", "cell": {"a": 6.81, "b": 7.679, "c": 11.706, "beta": 124.47}, "sites": [["Sn", "4e", 0.2158, 0.1251, 0.254], ["P", "4e", 0.1249, 0.6062, 0.0649], ["Se", "4e", 0.1083, 0.1916, 0.944], ["Se", "4e", 0.2862, 0.6979, 0.9585], ["Se", "4e", 0.3787, 0.0075, 0.7693]]}}, "values": {"volume_Å3_per_atom": 26.95, "density_g_per_cm3": 4.76, "formation_energy_eV_per_atom": -0.283, "band_gap_eV": 1.53, "least_direct_gap_eV": 1.66, "magnetic_order": "none"}, "measured": ["Measured at an unlisted temperature: a = 6.810 Å, b = 7.679 Å, c = 11.706 Å and β = 124.47° (Soviet Physics, Crystallography 33, 761, 1988; COD 1540830). The relaxed volume is 6.8% larger. In the measured cell, the relaxed fractional coordinates put the farthest atom 0.37 Å from its measured place."], "notes_on_the_results": {"notes": ["Relaxed Sn₂P₂Se₆ (its formula unit is taken as SnPSe₃): space group P2_1/c, 20 atoms in the primitive cell, 26.95 Å³ per atom, 4.76 g/cm³", "Neighbours: Sn has 5 Se at 2.83 to 3.28 Å [2 more Se at 3.51 to 3.58 Å]. P has 3 Se (1 at 2.18, 1 at 2.19 and 1 at 2.22 Å) and 1 P at 2.24 Å. Se1 has 1 P at 2.18 Å and 1 Sn at 2.83 Å (P–Se–Sn 97°). Se2 has 1 P at 2.22 Å and 2 Sn at 2.87 and 3.28 Å. Se3 has 1 P at 2.19 Å and 2 Sn at 2.97 and 3.27 Å. The shortest Sn–P distance is 3.67 Å.", "DFT ends in this structure from the starting structure. From a learned potential's guess it ends in another form, which isn't clearly lower.", "Formation energy: −0.283 eV per atom, from grey Sn (space group Fd-3m), black P (space group Cmce; measured enthalpies usually start from red P or else from white P, which lies higher) and trigonal Se (space group P3_121).", "Magnetism: no moments survive from a start with parallel spins.", "Band gap (r²SCAN): 1.53 eV, indirect, from a point near k = (0, 0.29, 0) to a point near k = (0.44, 0, −0.82). The least direct gap is 1.66 eV, at a point near k = (0.44, 0, −0.78). Here k is in the reciprocal axes of the conventional cell."]}, "run_times": {"this_calculation": ["ABINIT, r²SCAN single point, 3 runs (20 atoms): from 5.7 min (36 k-points) to 7.2 min (12 k-points, spin-polarised, light settings) on 16 vCPUs, summing to 20 min.", "The learned potential PET-OMat, finite-difference Hessian to precondition DFT's relaxation, 4 runs (20 atoms): 9 to 12 s each on 4 vCPUs (AMD EPYC), summing to 43 s.", "ABINIT, r²SCAN relaxation, 4 runs (20 atoms): from 13 min (12 k-points, 3 steps) to 40 min (8 k-points, 11 steps) on 16 vCPUs, summing to 1.8 h.", "ABINIT, r²SCAN single point with band energies (20 atoms, 24 k-points, bands at 121 k-points): 22 min on 16 vCPUs (Intel Xeon).", "Together these used 40 vCPU-hours."]}}